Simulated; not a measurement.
{"formula": "SrAlON", "space_group": "Pca2_1", "property": "electronic permittivity and Born charges", "method": {"name": "HSE06 perturbation theory, with the ions held, on the structure from r²SCAN", "program": "dft", "known_error": "In our tests of HSE06 on 19 crystals without moments, the electronic permittivity was typically 2% from the measured one, and at worst 35% too low."}, "notes": ["The indices and the reflectance, at normal incidence, hold well below the gap and above the vibrations, and the polarisability is by Clausius and Mossotti's relation. A single permittivity is a mean over directions, and the single index and the reflectance follow from the mean electronic permittivity. The principal indices are listed lowest first, and the birefringence is their spread.", "Tensors have x along a and y in the plane of a and b, and a Born tensor is that of the atom at its site's listed position, with a row for each direction of the field.", "The structure's stability wasn't tested in HSE06.", "The remaining notes are on the crystal's structure and ground state.", "The gap in r²SCAN is typically 20 to 30% too narrow, by our tests."], "structure": {"cell": {"a": 5.831, "b": 7.338, "c": 5.32}, "sites": [["Sr", "4a", 0.0543, 0.1718, 0], ["Al", "4a", 0.086, 0.593, 0.0047], ["O", "4a", 0.0012, 0.1638, 0.4882], ["N", "4a", 0.1367, 0.5443, 0.3428]], "relaxed_in": "r²SCAN", "starting_structure": "a calculated one from the Open Quantum Materials Database"}, "values": {"electronic_permittivity": 3.71, "refractive_index": 1.93, "principal_refractive_indices": [1.91, 1.917, 1.948], "birefringence": 0.038, "reflectance_below_the_gap": 0.1, "electronic_polarisability_Å3_per_formula_unit": 6.44, "electronic_permittivity_tensor": [[3.65, 0, 0], [0, 3.79, 0], [0, 0, 3.68]], "born_charges_e": [{"site": "Sr", "mean": 2.48, "tensor": [[2.24, -0.11, -0.01], [-0.03, 2.86, -0.08], [0.01, -0.03, 2.35]]}, {"site": "Al", "mean": 2.38, "tensor": [[2.55, 0, 0.03], [-0.03, 2.01, 0.1], [-0.02, 0.04, 2.57]]}, {"site": "O", "mean": -2.32, "tensor": [[-2.0, 0.24, -0.02], [-0.01, -2.84, 0.05], [0.03, -0.11, -2.11]]}, {"site": "N", "mean": -2.54, "tensor": [[-2.79, -0.11, -0.04], [-0.12, -2.03, 0.05], [-0.06, 0, -2.81]]}]}, "ground_state": {"method": "r²SCAN", "program": "dft", "energy_above_hull_meV_per_atom": 89, "magnetic_order": "none"}, "run_times": {"this_property": ["HSE06 single point (16 atoms, 24 k-points): 23 s on 16 vCPUs (Intel Xeon).", "HSE06 DFPT permittivity and Born charges with their ground state (16 atoms, 24 k-points, further k-points of its own for the field's response): 62 s on 16 vCPUs (Intel Xeon).", "Together these used 23 vCPU-minutes."]}}